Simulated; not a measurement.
{"step": "Rh(cod)(Cp)* → Rh(Cp)* + cod*", "covered_by": "O*, 8 in the cell, or 5.1 a nm²", "abbreviations": {"cod": "1,5-cyclooctadiene, C8H12", "Cp": "cyclopentadienyl, C5H5"}, "face": "Rh(111)", "about": "Part of a network of reactions for the thermal atomic layer deposition of Rh on itself. The slab was cut from the crystal at rev-vdW-DF2's lattice (a = 3.811 Å), and is 6.6 Å thick, with its lowest 50% of atoms held. In rev-vdW-DF2's tests of this slab with Cl, CO and an adatom, a finer k-mesh than the energies' moved an energy of adsorption by up to 0.01 eV (0.6%), a wider cell (where the site was the same) by 0.04 eV (2.1%), and more held layers by 0.06 eV (3.0%), where the percentages are of those energies' mean size. The clean slab has no moment in rev-vdW-DF2, but r²SCAN+rVV10 has a magnetic state that is 3 meV an atom lower, which isn't used.", "method": "Plane-wave PAW DFT in our DFT code. rev-vdW-DF2 made the structures and vibrations, from starts that learned potentials proposed, and r²SCAN+rVV10, optB88-vdW and RPBE are single points on those structures. optB88-vdW is close kin to rev-vdW-DF2, so their agreement shows little. RPBE has no dispersion, so it binds large fragments too weakly, to the slab and to each other. A star marks what is adsorbed. Energies are electronic, with no zero-point energy unless they say so. PET-MAD ran with D3 dispersion. The slab is Rh100, with its lowest 50 atoms held, in a cell of 1.57 nm² by 27.5 Å, with a dipole correction. Its k-mesh is 2×2 shifted for structures and 3×3 for energies, which are extrapolated from a Gaussian smearing of 0.2 eV. Each energy had a search for lower electronic states. rev-vdW-DF2's also tested for a magnet, and the other methods have spin only where it found one. In a bond or a structure the slab's atoms are marked (s) and the layer's (l), and z is from the slab's highest atom under the layer alone. Atoms count as bonded within 1.22 times the sum of their covalent radii plus 0.1 Å, and hollows of different stacking aren't told apart. Wavenumbers are with the slab held still, so by the reduced mass the stretch of a bond to one of its atoms is too low, by up to about half where that atom is much the lighter. The layer is held still too, so the stretch of a heavy atom's bond to one of its light atoms can be several times too low. The layer's copies are spectators, and whatever the equation names is added to them. Every structure has that same count, which stay whole on the slab but are arranged anew, and its energy is taken against the layer alone, as its own search arranged it, which needn't be the lowest way. What is added can squeeze the spectators into the rest of a small cell, which can cost more than on a wide face at this coverage. Only a metal atom that is added, bare or in a complex, may bond to spectators, and not if one of its ligands is their like. Any other bond to one counts as another species, and so as another step. Whether such a layer would form, or last at a process's temperature, isn't tested here. Each reactant and product is at its lowest found, in a cell of its own with the whole layer. But Rh(cod)(Cp)* was sought by landing the free molecule, so a lower form may lie behind a barrier. A path may pass through such a form, and the values still count from the given one.", "the_layer_alone_in_rev-vdW-DF2": {"copies_by_their_bonds": {"O to 3 Rh": 8}}, "search": "The learned potential PET-MAD began 32 scans, tried tops in 80 further arrangements of the spectators, and refined the lowest. DFT tried 2 of its lowest paths, and a lower one may exist. Moves between sites, of the spectators too, are taken to be faster than the step.", "known_errors": ["Against 15 barriers of small molecules on Ru, Rh, Ir and NiAl, derived from measurements (three are those of functionals that match molecular beams, one of them RPBE), the mean absolute error was 0.41 eV (46% of the mean size) in rev-vdW-DF2, 0.50 (55%) in r²SCAN+rVV10, 0.35 (39%) in optB88-vdW and 0.16 (18%) in RPBE. On average rev-vdW-DF2 put the 7 from the gas 0.56 eV (77%) too low, the 5 splittings on the surface 0.29 eV (31%) too low and the 3 recombinations 0.28 eV (22%) too high. In rev-vdW-DF2, 29 differences between them of over 0.2 eV (0.87 on average) were 58% off, and 86% had the right sign. So rev-vdW-DF2 missed our pass mark (0.2 eV and 25%, with differences under 50% off and 85% right in sign). RPBE met it. Trends between faces are barely tested. No measured case had a halogen, a precursor or a large ligand, or was on Mo or a silicide.", "In all 26 whole reactions that were checked against tabulated enthalpies (of metal halides, carbonyls and RuO₄), all four methods put the way from the gaseous precursor to the film too far uphill, by a mean 1.6 to 1.9 eV a molecule (47% to 57% of the mean size). Their spread doesn't show this error, and how it's shared among the steps is unknown.", "That check is of clean faces. Among spectators only two values were checked, water's binding among O on Ru and CO's barrier to burning among O on Rh (with 0.44 of a layer, against the measured 0.5), and the mean absolute error was 0.18 eV (20% of the mean size) in rev-vdW-DF2, 0.33 (37%) in r²SCAN+rVV10, 0.18 (21%) in optB88-vdW and 0.27 (30%) in RPBE. These are too few for a pass.", "A lower arrangement may exist. A fragment that is no step's reactant has seldom had such a start.", "Of 161 random states and tops on covered faces, a search twice as long from another seed found one lower by over 0.1 eV for 29 (18%), by 1.12 eV at most, and only a higher one for 25. It found one for 1 of the 2 that had none.", "In 14 random cases with no spin in the narrower cells, VASP's r²SCAN+rVV10 gave the saddles' heights over their two ends within 0.008 eV of this program's on average (1.0% of their mean size), and 0.04 eV at worst."], "outcome": "The top is a saddle that was converged on DFT's forces, with a negative curvature along its mode. DFT relaxations from its two sides gave the structures before and after it. Those could stop at 0.05 eV/Å, so either may be a shelf and no true minimum. It's the highest point of a path of several stages, not all of which DFT followed. The reactants are still whole on both sides of this saddle, so it only changes how they're bound. A further search went on from there towards the products, and its top lies 0.04 eV lower in rev-vdW-DF2.", "top_above_the_reactants_eV": {"covered": {"rev-vdW-DF2": 1.63, "r²SCAN+rVV10": 1.74, "optB88-vdW": 1.42, "RPBE": 1.85, "range": "0.43 eV, 26% of their mean size (0.32 eV without RPBE)"}, "clean": {"rev-vdW-DF2": 1.72, "r²SCAN+rVV10": 1.81, "optB88-vdW": 1.58, "RPBE": 2.06}}, "top_above_the_free_molecule_eV": {"covered": {"rev-vdW-DF2": 0.17, "r²SCAN+rVV10": -0.15, "optB88-vdW": -0.09, "RPBE": 2.19, "range": "2.34 eV, 360% of their mean size (0.32 eV without RPBE)", "signs": "differ"}, "clean": {"rev-vdW-DF2": 0.18, "r²SCAN+rVV10": -0.12, "optB88-vdW": 0.08, "RPBE": 2.24}}, "rise_of_the_top_from_the_clean_face_eV": {"rev-vdW-DF2": -0.01, "r²SCAN+rVV10": -0.02, "optB88-vdW": -0.17, "RPBE": -0.04, "range": "0.16 eV, of values near zero (0.16 eV without RPBE)", "signs": "too near zero to tell"}, "rates": {"about": "By transition-state theory, at kT/h over the highest in free energy of the top and the two sides, with no tunnelling, diffusion or count of equivalent paths. Where two fragments meet, a constant is per site, and is to be multiplied by both coverages. The adsorbate's atoms vibrate harmonically on a rigid slab, with imaginary modes and those under 50 cm⁻¹ raised to that, which understates the entropy of what is loosely bound. They leave out the layer's own vibrations and the entropy of its arrangements. The products apart have no energy here, so no rise to them is counted.", "°C": [200, 300, 400], "forward": {"rev-vdW-DF2_zero_point_change_to_the_top_eV": 0.02, "rev-vdW-DF2_prefactor_over_the_top_at_300_°C_per_s": "3.1e+12", "log10_rate_constant_per_s": {"rev-vdW-DF2": [-5.1, -2.0, 0.2], "r²SCAN+rVV10": [-6.2, -2.9, -0.6], "optB88-vdW": [-2.8, -0.2, 1.7], "RPBE": [-7.3, -3.9, -1.4], "range": [4.5, 3.7, 3.1], "range_without_RPBE": [3.4, 2.7, 2.3]}}, "from_the_gas": {"about": "Of an ideal gas that is trapped at every collision, and then either leaves or takes this step, on 15 sites a nm². It assumes a free way to where the path begins, which may be a ready hole in the layer, so the real chance may be orders of magnitude lower.", "collisions_per_site_and_s_at_10_Pa": [4900.0, 4400.0, 4100.0], "log10_chance_per_collision_if_the_way_in_is_free": {"rev-vdW-DF2": [-7.6, -7.1, -6.7], "r²SCAN+rVV10": [-4.2, -4.3, -4.4], "optB88-vdW": [-4.9, -4.8, -4.8], "RPBE": [-29.1, -24.9, -21.9], "range": [24.9, 20.6, 17.5], "range_without_RPBE": [3.4, 2.8, 2.3]}}}, "in_rev-vdW-DF2": {"apart": {"Rh(cod)(Cp)*": "C to 1 Rh (×4)"}, "along_the_path": {"before": {"eV_against_the_top_on_the_structures_mesh": -1.42, "parting_Rh1–C14_Å": 2.15, "bonded": "no bond to the slab"}, "top": {"eV_against_the_top_on_the_structures_mesh": 0.0, "parting_Rh1–C14_Å": 2.19, "bonded": "C to 1 Rh (×2)"}, "after": {"eV_against_the_top_on_the_structures_mesh": -0.13, "parting_Rh1–C14_Å": 2.35, "bonded": "C to 1 Rh (×2); Rh to a spectator's O"}}, "at_the_top": {"bonds_to_the_slab_Å": {"C2–Rh(s)": [2.21], "C4–Rh(s)": [2.21]}, "own_bonds_Å": {"C2–C4": 1.42, "C4–C6": 1.5, "C6–C9": 1.54, "Rh1–C12": 2.22, "C9–C12": 1.52, "Rh1–C14": 2.19, "C12–C14": 1.42, "C14–C16": 1.52, "C2–C19": 1.5, "C16–C19": 1.54, "Rh1–C22": 2.09, "Rh1–C24": 2.24, "C22–C24": 1.44, "Rh1–C26": 2.33, "C24–C26": 1.42, "Rh1–C28": 2.33, "C26–C28": 1.44, "Rh1–C30": 2.21, "C22–C30": 1.45, "C28–C30": 1.41}, "bader_charge_e": 0.66, "bader_charges_e": {"Rh1": 0.55, "C2": -0.1, "C4": -0.1, "C6": 0.06, "C9": 0.05, "C12": -0.09, "C14": -0.08, "C16": 0.05, "C19": 0.06, "C22": -0.08, "C24": -0.07, "C26": -0.05, "C28": -0.06, "C30": -0.07}, "work_function_eV": {"the_layer_alone": 6.08, "with_it": 4.27}, "wavenumbers_cm-1": "30i 29 46 71 79 86 91 108 140 150 163 175 195 237 265 287 326 348 371 402 446 495 513 546 559 571 706 733 769 771 776 794 798 800 823 844 856 878 899 905 907 943 968 972 989 993 997 1002 1036 1041 1071 1102 1109 1134 1162 1192 1198 1220 1241 1273 1276 1284 1314 1318 1329 1341 1342 1384 1385 1399 1408 1420 1425 1430 1458 1465 2767 2892 2893 2929 2942 2942 2966 2972 2981 2998 3001 3009 3105 3110 3132 3148 3157", "to_the_nearest_spectators_Å": ["Rh1–O(l) 2.40", "H20–O(l) 2.50", "H3–O(l) 2.50"], "structure_Å": "Rh1 0.00 0.00 3.69; C2 1.10 2.54 2.14; H3 1.29 1.46 2.00; C4 -0.26 2.93 2.10; H5 -0.97 2.12 1.90; C6 -0.85 3.88 3.11; H7 -1.65 4.50 2.68; H8 -0.10 4.57 3.52; C9 -1.46 2.98 4.19; H10 -2.39 2.55 3.79; H11 -1.76 3.60 5.05; C12 -0.62 1.84 4.76; H13 -1.19 1.37 5.58; C14 0.78 1.65 4.90; H15 1.04 1.12 5.82; C16 2.02 2.40 4.44; H17 2.83 1.64 4.41; H18 2.30 3.09 5.26; C19 2.06 3.17 3.10; H20 3.09 3.13 2.72; H21 1.83 4.23 3.24; C22 -0.08 -1.16 5.43; H23 -0.20 -0.70 6.41; C24 -1.14 -1.69 4.61; H25 -2.21 -1.64 4.83; C26 -0.54 -2.26 3.47; H27 -1.06 -2.68 2.61; C28 0.89 -2.16 3.58; H29 1.61 -2.51 2.84; C30 1.19 -1.49 4.80; H31 2.18 -1.27 5.18; Rh(s) 0.67 3.43 0.17; O(l) -0.61 -0.25 1.38; O(l) 4.76 4.24 1.22; O(l) 3.39 0.34 1.25"}}, "notes": ["On the clean face, the reactants are still whole on both sides of the saddle, so it only changes how they're bound.", "In RPBE the reactant lies above the free molecule at this structure, so barriers and rates from that state mean little there."], "doubts": ["The barrier to getting through the layer from the gas has no estimate here, and may be what limits this step."], "run_times": ["a search for a fragment's layers with the learned potential PET-MAD (133 atoms): 1,316 s on 16 vCPUs (AMD EPYC).", "anneals by molecular dynamics, and relaxations with a learned potential, and not DFT (108 atoms): 112 s on one shared H100.", "relaxations with a learned potential, and not DFT (108 atoms): 1 s on one shared H100.", "rev-vdW-DF2 relaxation of a slab in our DFT code, 4 runs (108 atoms): 73 to 109 s each on 16 vCPUs (AMD EPYC).", "rev-vdW-DF2 single point on a slab in our DFT code, with a search for lower electronic states, 4 runs (108 to 139 atoms): 65 to 3,623 s each on 16 vCPUs (AMD EPYC, Intel Xeon).", "a search for a fragment's poses with the learned potential PET-MAD (131 atoms): 1,422 s on 16 vCPUs (AMD EPYC).", "a search for a step's saddles with the learned potential PET-MAD, 3 runs (131 to 139 atoms): 2,760 to 5,758 s each on 16 vCPUs (AMD EPYC).", "a search for a fragment's poses among spectators with the learned potential PET-MAD (139 atoms): 369 s on 16 vCPUs (AMD EPYC).", "rev-vdW-DF2 search for a saddle and its ends in our DFT code, with the learned potential PET-MAD choosing the steps, 2 runs (139 atoms): 2,405 to 4,432 s each on 16 vCPUs (AMD EPYC, Intel Xeon).", "r²SCAN+rVV10 single point on a slab in our DFT code, with a search for lower electronic states, 2 runs (108 to 139 atoms): 341 to 621 s each on 16 vCPUs (AMD EPYC, Intel Xeon).", "optB88-vdW single point on a slab in our DFT code, with a search for lower electronic states, 2 runs (108 to 139 atoms): 108 to 457 s each on 16 vCPUs (AMD EPYC, Intel Xeon).", "RPBE single point on a slab in our DFT code, with a search for lower electronic states, 2 runs (108 to 139 atoms): 83 to 180 s each on 16 vCPUs (AMD EPYC, Intel Xeon).", "rev-vdW-DF2 force constants of an adsorbate by finite differences in our DFT code, 6 runs (139 atoms): 1,297 to 3,538 s each on 16 vCPUs (AMD EPYC, Intel Xeon)."]}